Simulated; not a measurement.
{"formula": "CoCl2·H2O", "space_group": "Pna2_1", "property": "electric field gradients and quadrupole couplings", "method": {"name": "r²SCAN+U+rVV10 (U = 2.3 eV on Co)", "program": "dft", "known_error": "In our tests on 74 crystals, none a known magnet or with a U, 83 quadrupole couplings lay typically 10% from the measured ones, but small ones can be far off, and in four salts with nearly degenerate d orbitals Fe's Mössbauer splittings were mostly 1.6 to 3 times too large."}, "notes": ["The gradients are for atoms at rest. Vzz is the tensor's principal value of largest size. A coupling is the size of eQVzz/h, for the isotope's tabulated quadrupole moment Q (Stone, IAEA, INDC(NDS)-0833, 2021). A site's number counts its element's sites in the structure's order.", "The gradients are those of the magnetic state, whose order, uneven filling of the orbitals or slight distortion can give a site a gradient or an asymmetry that the structure's symmetry forbids. Where it makes a site's atoms differ, the largest is given. An NQR line leaves out the hyperfine field of that order, which would split it.", "Our tests had no ²H. Where water or a CH₃, NH₃ or NH₄ group turns, a measured coupling is an average, and can be far smaller.", "The remaining notes are on the crystal's structure and ground state.", "In our tests on five chlorides and bromides, the gap in r²SCAN with a U was up to 1.5 eV too narrow.", "r²SCAN+U+rVV10 can choose the wrong magnetic order, or give one to a crystal that really has none.", "With a U, an order of the d orbitals can distort a crystal far more than it really does."], "caution": "The crystal's structure or ground state is in some doubt; see the notes after the results.", "structure": {"cell": {"a": 8.766, "b": 11.14, "c": 3.503}, "sites": [["Co", "4a", 0.179, 0.0206, 0], ["O", "4a", 0.1646, 0.6513, 0.4928], ["H", "4a", 0.0549, 0.6402, 0.5158], ["H", "4a", 0.1899, 0.7362, 0.5119], ["Cl", "4a", 0.0316, 0.1281, 0.4977], ["Cl", "4a", 0.1892, 0.4101, 0.0025]], "relaxed_in": "r²SCAN+U+rVV10 (U = 2.3 eV on Co)", "starting_structure": "a measured one from the Crystallography Open Database"}, "values": {"sites": {"Co": {"Vzz_1e21_V_per_m2": -8.38, "asymmetry": 0.69, "isotope": "59Co", "quadrupole_coupling_size_MHz": 85.1, "highest_NQR_line_MHz": 17.3}, "O": {"Vzz_1e21_V_per_m2": -15.9, "asymmetry": 0.57, "isotope": "17O", "quadrupole_coupling_size_MHz": 9.82, "highest_NQR_line_MHz": 2.79}, "H1": {"Vzz_1e21_V_per_m2": 3.83, "asymmetry": 0.14, "isotope": "2H", "quadrupole_coupling_size_MHz": 0.265, "highest_NQR_line_MHz": 0.208}, "H2": {"Vzz_1e21_V_per_m2": 3.76, "asymmetry": 0.14, "isotope": "2H", "quadrupole_coupling_size_MHz": 0.26, "highest_NQR_line_MHz": 0.204}, "Cl1": {"Vzz_1e21_V_per_m2": -1.97, "asymmetry": 0.17, "Vzz_axis": "at 54° to its shortest bond (to Co)", "isotope": "35Cl", "quadrupole_coupling_size_MHz": 3.88, "highest_NQR_line_MHz": 1.95}, "Cl2": {"Vzz_1e21_V_per_m2": -5.59, "asymmetry": 0.03, "Vzz_axis": "at 13° to the line to its nearest atom, an H", "isotope": "35Cl", "quadrupole_coupling_size_MHz": 11.1, "highest_NQR_line_MHz": 5.53}}}, "ground_state": {"method": "r²SCAN+U+rVV10", "program": "dft", "energy_above_hull_meV_per_atom": 0, "magnetic_order": "antiferromagnetic"}, "notes_on_the_results": {"notes": ["By Löwdin's projections, Cl1's p orbital along the axis of Vzz holds 1.89 electrons, and the two across it 1.86 each on average; Cl2's p orbital along the axis of Vzz holds 1.91 electrons, and the two across it 1.85 each on average. These counts move charge from anions to cations, so they compare only between sites with like neighbours, and to about 0.03 electron. In our tests an imbalance of under 0.2 electron followed the gradient poorly.", "The remaining notes are on the crystal's structure and ground state.", "The crystal's relaxation began in space group Pnma with 24 atoms in the primitive cell, and didn't keep that symmetry.", "The electrons with a U may settle in several states, and this is the lowest that a search found in this cell."]}, "run_times": {"this_property": ["r²SCAN+U+rVV10 single point with electric field gradients (24 atoms, 144 k-points, spin-polarised): 88 s on 16 vCPUs (AMD EPYC).", "r²SCAN+U+rVV10 single point (24 atoms, 144 k-points, spin-polarised): 69 s on 16 vCPUs (AMD EPYC).", "Together these used 42 vCPU-minutes."]}}